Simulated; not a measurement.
{"material": "amorphous SiO₂/largely crystalline HfO₂ with an oxide layer of 75% Li and 25% Y", "family": "dipole layers between amorphous silica and largely crystalline hafnia", "design": {"dopant": "Y", "codopant": "Li", "share": 75}, "added_cations_1e14_per_cm2": {"Li": 5.44, "Y": 1.81}, "method": "Learned potentials made this structure. NEP89 quenched the two films, and PET-MAD relaxed them, and then, with every mass set to 25 u, melted the middle of the stack at 5000 K, held it at 3200 K for 4.5 ps, cooled it to 1400 K in 9 ps and then to 100 K, and relaxed it. r²SCAN at 500 eV (PAW, Γ point, dipole correction) then relaxed it for up to 12 steps, towards 0.12 eV/Å. Atoms tagged 0 stayed where the potentials put them, and those tagged 2 moved as one body. The undoped stacks' and crystalline oxides' values were calculated beforehand in the DFT code, with the same PAW files. A threshold shift is the vacuum step of a blank, which is the same stack with a layer of HfO₂, less this stack's.", "check_against_measurements": "This method missed its check: for six elements, differences between mean shifts were 0.32 V off, where 0.25 was allowed and predicting no change gives 0.44. That supports a large change's direction, and not its size. The other quantities are unchecked. No measured shift was compared for Li. Measured with Y alone, in other stacks: −0.14 V for 0.1 nm of its oxide, and −0.22 V for 0.7 nm (Zheng et al., IEEE Transactions on Electron Devices, 2022).", "limits": "There is no silicon channel, gate metal or fixed charge, and the layer was put at the interface by hand. The potentials have no explicit long-range electrostatics. PET-MAD's energies favour large dipoles more than r²SCAN's do, so it probably exaggerates differences between layers. The slab's free faces can set its gap. The melt's height is fixed by an assumed volume for each oxide, which the added thickness mostly repeats.", "note": "This is one small glass. Its step scatters from glass to glass by 0.6 to 1.2 V, depending on the layer, so only the mean of many is a prediction. A state's shares are as the DFT code divides it among the atoms, and another division would give other shares.", "zero_of_the_shifts": "The blank only adds HfO₂ to HfO₂, which should shift nothing, yet its vacuum step lies 0.26 ± 0.05 V from that of the stack with no layer, for an unknown cause. So the zero of these shifts is unsure by about that much, and those from the blank were mostly more negative than the measured ones.", "threshold_shift_of_all_cells_V": {"mean": -0.751, "standard_error": 0.082, "cells": 127, "mean_from_the_stack_with_no_layer": -0.49}, "r2SCAN": {"vacuum_step_hafnia_less_silica_eV": -1.833, "slab_gap_eV": 2.706, "highest_filled_state_shares": {"O": 0.93, "Si": 0.04, "Hf": 0.0, "Li": 0.03, "Y": 0.0}, "lowest_empty_state_shares": {"O": 0.4, "Si": 0.0, "Hf": 0.6, "Li": 0.0, "Y": 0.0}, "threshold_shift_V": 0.207, "largest_force_left_eV_per_angstrom": 0.112, "dopants": {"Li": {"effective_coordination_number": 2.87, "oxygen_bond_angstrom": 1.905, "share_of_its_oxygens_on_Si": 0.61, "share_of_its_oxygens_on_Hf": 0.5}, "Y": {"effective_coordination_number": 4.62, "oxygen_bond_angstrom": 2.184, "share_of_its_oxygens_on_Si": 0.67, "share_of_its_oxygens_on_Hf": 0.56}}, "Si_O_Si_bridges": 40, "oxygens_on_one_Si": 16, "O_O_bonds": 0}, "structure_from_the_learned_potentials": {"cell_angstrom": [10.5, 10.5, 28.0], "elements": "O O O Si O Si Si Si O O O O O O Si O Si Si O O O O O O Si O Si O O Si Si Si O Si O O O Si Si O O O O O O O O Si O O O Si O Si O O O O O O Si O Si O Si O Si O Si O Si O O O O O O O Hf O O O O O O Hf Hf Hf O Hf O Hf O O Hf O O O O O O O O O O Hf O O Hf O O O O Hf O Hf Hf O O O O Hf O Hf O O Hf O O O Hf Hf O O Hf Hf Hf Hf O Hf Hf O O Hf O O Li Li Y Y Li O O O Li Li O Li", "tags": "10100011111111100111100011000101010111110011101110101110000000100111000011211211212212221111122212121121122211221111222221211221111121222221222111111111111111", "positions_angstrom": [[2.663, 5.953, 10.674], [4.009, 0.845, 5.853], [1.676, 2.622, 12.134], [4.506, 9.771, 5.968], [3.148, 3.468, 6.32], [2.521, 4.906, 6.916], [3.69, 5.014, 9.845], [9.422, 2.905, 9.309], [2.749, 9.914, 16.703], [5.499, 6.477, 16.77], [8.817, 2.441, 13.209], [6.848, 1.49, 14.603], [4.141, 8.255, 14.276], [8.702, 7.72, 12.722], [1.55, 9.553, 15.67], [4.399, 2.02, 8.213], [7.486, 9.611, 6.159], [3.862, 2.068, 9.76], [5.066, 10.311, 12.368], [2.632, 1.063, 10.168], [7.288, 1.049, 11.642], [7.993, 0.663, 6.018], [10.472, 0.589, 6.402], [8.596, 8.468, 5.745], [5.847, 0.432, 11.132], [7.703, 6.0, 10.953], [9.773, 7.464, 6.301], [3.448, 8.718, 5.256], [9.188, 4.302, 8.43], [1.231, 1.668, 10.945], [3.411, 1.947, 6.915], [8.973, 7.006, 11.306], [0.634, 7.739, 5.411], [8.353, 2.02, 14.741], [2.069, 1.305, 7.574], [0.608, 0.302, 11.506], [2.019, 7.439, 12.67], [8.137, 7.478, 14.24], [1.477, 6.876, 11.237], [8.522, 3.103, 10.604], [2.666, 6.396, 6.208], [0.243, 10.16, 8.798], [9.155, 8.204, 10.195], [3.273, 3.503, 10.153], [10.456, 6.262, 11.357], [9.349, 5.873, 6.228], [5.92, 9.967, 9.847], [2.756, 7.417, 14.146], [1.256, 8.122, 10.139], [8.902, 1.745, 8.296], [5.137, 1.821, 10.672], [9.834, 4.478, 6.942], [5.299, 5.094, 10.271], [7.805, 2.555, 11.929], [0.408, 2.524, 9.79], [1.863, 9.152, 7.097], [10.144, 7.732, 7.878], [6.03, 9.548, 5.386], [9.42, 3.087, 6.136], [0.948, 4.583, 7.09], [9.185, 1.55, 6.696], [3.348, 5.159, 8.274], [6.306, 5.267, 11.582], [7.209, 9.273, 7.722], [2.166, 7.961, 5.982], [1.231, 0.058, 14.499], [10.422, 8.591, 9.239], [6.761, 3.811, 12.244], [1.078, 0.036, 7.458], [4.611, 9.432, 7.565], [5.838, 8.989, 8.52], [5.655, 7.423, 8.908], [8.001, 4.037, 18.435], [8.506, 3.412, 15.632], [1.427, 4.342, 22.691], [7.825, 1.102, 18.277], [0.237, 7.881, 19.006], [3.866, 0.833, 22.741], [9.464, 0.587, 17.348], [5.828, 7.886, 19.035], [1.462, 2.595, 20.734], [5.488, 4.398, 19.122], [1.426, 0.842, 22.688], [6.678, 7.836, 22.692], [0.227, 0.686, 19.042], [5.303, 4.336, 21.218], [0.055, 4.339, 21.216], [7.972, 6.085, 22.316], [0.477, 4.309, 19.026], [6.547, 2.683, 18.628], [5.469, 9.884, 16.941], [1.627, 6.176, 18.612], [2.033, 3.678, 15.042], [3.868, 4.335, 22.742], [5.303, 0.834, 21.219], [9.116, 0.838, 22.744], [3.307, 6.025, 14.745], [1.464, 9.587, 20.734], [5.276, 4.416, 15.0], [9.119, 4.337, 22.741], [7.582, 5.993, 14.511], [2.813, 7.87, 18.6], [9.435, 2.59, 20.926], [10.398, 2.474, 17.287], [5.431, 2.553, 17.038], [7.97, 9.585, 22.317], [9.44, 9.59, 20.928], [4.186, 2.585, 20.928], [6.635, 9.746, 18.533], [2.847, 2.68, 17.3], [6.713, 6.088, 20.732], [9.438, 6.087, 20.922], [0.393, 9.51, 16.898], [3.514, 4.344, 16.05], [8.427, 9.227, 17.767], [9.492, 4.324, 17.21], [7.968, 2.587, 22.318], [4.188, 9.584, 20.926], [6.714, 9.581, 20.735], [6.678, 4.339, 22.688], [1.428, 7.836, 22.685], [4.109, 1.005, 17.243], [1.464, 6.084, 20.729], [5.477, 6.489, 14.663], [0.295, 5.972, 17.033], [4.188, 6.085, 20.925], [0.052, 0.84, 21.218], [5.427, 0.869, 19.104], [2.764, 0.742, 18.866], [3.046, 5.288, 17.723], [1.75, 9.511, 18.651], [1.442, 2.421, 18.629], [9.12, 7.835, 22.738], [9.238, 0.836, 15.391], [0.055, 7.836, 21.213], [5.306, 7.834, 21.218], [2.719, 6.084, 22.314], [2.718, 2.586, 22.317], [3.868, 7.834, 22.742], [6.482, 6.029, 18.417], [2.72, 9.583, 22.316], [6.712, 2.585, 20.735], [6.675, 0.836, 22.688], [9.62, 7.68, 17.135], [6.768, 8.308, 14.509], [9.324, 7.943, 15.215], [4.401, 7.938, 17.49], [10.39, 10.322, 13.099], [5.515, 10.127, 14.435], [2.274, 1.926, 14.002], [2.069, 9.81, 10.78], [8.274, 6.309, 17.545], [1.651, 8.024, 15.18], [5.569, 6.148, 12.662], [5.517, 2.547, 15.179], [6.738, 6.105, 9.081], [4.066, 1.232, 15.152], [7.154, 4.275, 14.455]]}, "structure_after_r2SCAN": {"cell_angstrom": [10.5, 10.5, 28.0], "elements": "O O O Si O Si Si Si O O O O O O Si O Si Si O O O O O O Si O Si O O Si Si Si O Si O O O Si Si O O O O O O O O Si O O O Si O Si O O O O O O Si O Si O Si O Si O Si O Si O O O O O O O Hf O O O O O O Hf Hf Hf O Hf O Hf O O Hf O O O O O O O O O O Hf O O Hf O O O O Hf O Hf Hf O O O O Hf O Hf O O Hf O O O Hf Hf O O Hf Hf Hf Hf O Hf Hf O O Hf O O Li Li Y Y Li O O O Li Li O Li", "tags": "10100011111111100111100011000101010111110011101110101110000000100111000011211211212212221111122212121121122211221111222221211221111121222221222111111111111111", "positions_angstrom": [[2.535, 5.931, 10.676], [4.009, 0.845, 5.853], [1.647, 2.714, 12.085], [4.506, 9.771, 5.968], [3.148, 3.468, 6.32], [2.521, 4.906, 6.916], [3.599, 5.02, 9.854], [9.395, 2.911, 9.306], [2.365, 10.009, 16.675], [5.104, 6.53, 16.752], [8.677, 2.481, 13.222], [6.542, 1.614, 14.517], [3.874, 8.343, 14.262], [8.512, 7.745, 12.705], [1.164, 9.632, 15.644], [4.399, 2.02, 8.213], [7.486, 9.611, 6.159], [3.829, 2.073, 9.748], [4.968, 10.304, 12.308], [2.6, 1.072, 10.165], [7.222, 1.069, 11.651], [7.993, 0.663, 6.018], [10.472, 0.589, 6.402], [8.596, 8.468, 5.745], [5.796, 0.438, 11.112], [7.593, 6.035, 10.924], [9.773, 7.464, 6.301], [3.448, 8.718, 5.256], [9.188, 4.302, 8.43], [1.215, 1.719, 10.926], [3.411, 1.947, 6.915], [8.849, 7.05, 11.287], [0.634, 7.739, 5.411], [8.053, 2.112, 14.71], [2.069, 1.305, 7.574], [0.574, 0.377, 11.527], [1.841, 7.46, 12.662], [7.882, 7.567, 14.21], [1.349, 6.867, 11.229], [8.469, 3.099, 10.59], [2.666, 6.396, 6.208], [0.243, 10.16, 8.798], [9.084, 8.248, 10.185], [3.212, 3.499, 10.124], [10.317, 6.281, 11.352], [9.349, 5.873, 6.228], [5.91, 9.986, 9.827], [2.494, 7.498, 14.166], [1.181, 8.122, 10.144], [8.902, 1.745, 8.296], [5.102, 1.841, 10.667], [9.834, 4.478, 6.942], [5.204, 5.116, 10.263], [7.709, 2.592, 11.903], [0.386, 2.553, 9.772], [1.863, 9.152, 7.097], [10.144, 7.732, 7.878], [6.03, 9.548, 5.386], [9.42, 3.087, 6.136], [0.948, 4.583, 7.09], [9.185, 1.55, 6.696], [3.348, 5.159, 8.274], [6.203, 5.32, 11.56], [7.209, 9.273, 7.722], [2.166, 7.961, 5.982], [0.84, 0.138, 14.48], [10.368, 8.606, 9.233], [6.677, 3.862, 12.214], [1.078, 0.036, 7.458], [4.611, 9.432, 7.565], [5.838, 8.989, 8.52], [5.655, 7.423, 8.908], [7.523, 4.167, 18.354], [8.161, 3.514, 15.582], [0.989, 4.468, 22.654], [7.362, 1.244, 18.18], [-0.183, 8.004, 18.984], [3.428, 0.959, 22.704], [9.048, 0.693, 17.357], [5.4, 8.008, 18.996], [1.024, 2.722, 20.697], [5.04, 4.52, 19.099], [0.988, 0.968, 22.65], [6.24, 7.963, 22.655], [-0.192, 0.813, 19.024], [4.865, 4.463, 21.181], [-0.383, 4.465, 21.178], [7.533, 6.212, 22.278], [0.019, 4.434, 19.0], [6.082, 2.812, 18.574], [5.096, 9.995, 16.89], [1.208, 6.268, 18.567], [1.846, 3.809, 14.969], [3.43, 4.461, 22.705], [4.865, 0.961, 21.182], [8.678, 0.964, 22.706], [3.055, 6.13, 14.796], [1.026, 9.713, 20.696], [5.019, 4.513, 14.937], [8.681, 4.463, 22.704], [7.348, 6.09, 14.564], [2.388, 7.963, 18.542], [8.996, 2.716, 20.888], [9.969, 2.604, 17.28], [4.936, 2.754, 16.981], [7.532, 9.711, 22.28], [9.002, 9.716, 20.891], [3.748, 2.711, 20.891], [6.217, 9.869, 18.492], [2.388, 2.722, 17.212], [6.275, 6.214, 20.695], [9.0, 6.214, 20.885], [0.012, 9.613, 16.88], [3.276, 4.41, 16.067], [8.025, 9.355, 17.78], [9.061, 4.452, 17.173], [7.53, 2.713, 22.281], [3.75, 9.71, 20.888], [6.276, 9.708, 20.697], [6.24, 4.465, 22.651], [0.99, 7.962, 22.648], [3.687, 1.098, 17.191], [1.026, 6.21, 20.692], [5.211, 6.564, 14.624], [-0.123, 6.089, 16.997], [3.75, 6.211, 20.888], [-0.386, 0.967, 21.181], [4.984, 0.997, 19.049], [2.342, 0.85, 18.838], [2.603, 5.304, 17.734], [1.344, 9.614, 18.621], [1.021, 2.545, 18.583], [8.682, 7.962, 22.701], [8.878, 0.923, 15.417], [-0.383, 7.962, 21.176], [4.868, 7.961, 21.181], [2.281, 6.21, 22.277], [2.28, 2.713, 22.28], [3.43, 7.96, 22.705], [6.074, 6.14, 18.403], [2.281, 9.71, 22.279], [6.274, 2.712, 20.698], [6.237, 0.962, 22.651], [9.21, 7.802, 17.138], [6.501, 8.39, 14.438], [9.018, 8.099, 15.212], [3.994, 8.021, 17.432], [10.118, 10.424, 12.998], [5.232, 10.207, 14.393], [1.925, 2.006, 14.002], [2.01, 9.825, 10.817], [7.865, 6.452, 17.561], [1.35, 8.111, 15.15], [5.441, 6.184, 12.64], [5.185, 2.64, 15.09], [6.594, 6.012, 9.024], [3.736, 1.289, 15.099], [6.86, 4.377, 14.34]]}, "run_times": ["melt and quench of 2 cells with the learned potential PET-MAD, 64 runs (158 atoms): 1,985 to 5,179 s each on 4 vCPUs (AMD EPYC, Intel Xeon).", "r²SCAN relaxation, 127 runs (158 atoms): 90 to 595 s each on 16 vCPUs (AMD EPYC, Intel Xeon).", "HSE06 single point, 4 runs (158 atoms): 403 to 1,016 s each on 16 vCPUs (AMD EPYC, Intel Xeon)."]}